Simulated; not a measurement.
{"formula": "La8RuRh2", "space_group": "C2/m", "property": "Mössbauer parameters", "of": {"nucleus": "99Ru"}, "method": {"name": "r²SCAN", "program": "dft", "known_error": "In our tests its isomer shifts missed 11 measured ones by 0.06 mm/s on average, of a range of 1.9."}, "notes": ["The parameters are for atoms at rest. Velocities are for the γ ray of 89.4 keV. The coupling is eQVzz, for the excited level's tabulated quadrupole moment Q of +231 mb (Stone, IAEA, INDC(NDS)-0833, 2021).", "The isomer shift is against Ru metal, from the density at the nucleus by a straight line that is fitted to the measured shifts of 11 sites. Four of those are complex ions, which we calculated in salts of our own choice. We haven't compared this nucleus's calculated couplings with measured ones."], "structure": {"cell": {"a": 13.024, "b": 8.655, "c": 6.779, "beta": 105.87}, "sites": [["La", "4i", 0.1325, 0, 0.75], ["La", "4i", 0.4118, 0, 0.2382], ["La", "8j", 0.1422, 0.2173, 0.2531], ["Ru", "2a", 0, 0, 0], ["Rh", "4i", 0.2948, 0, 0.5292]], "relaxed_in": "r²SCAN", "starting_structure": "a calculated one from the Alexandria database"}, "values": {"sites": {"Ru": {"isomer_shift_mm_per_s": 0.29, "quadrupole_coupling_mm_per_s": -0.46, "Vzz_1e21_V_per_m2": -5.95, "asymmetry": 0.59, "Vzz_axis": "along b"}}}, "ground_state": {"method": "r²SCAN", "program": "dft", "energy_above_hull_meV_per_atom": 70, "magnetic_order": "none"}, "notes_on_the_results": {"notes": ["By Löwdin's projections, Ru's d orbitals hold 7.53 electrons, and dxy + dx²−y² − (dxz + dyz)/2 − dz² is −0.02, with z along the axis of Vzz. These counts move charge from anions to cations, so they compare only between sites with like neighbours, and to about 0.03 electron. A positive imbalance makes Vzz more positive, but uneven p orbitals, which aren't counted, often outweigh it."]}, "run_times": {"this_property": ["r²SCAN single point with electric field gradients, 2 runs (11 atoms): 15 s (240 k-points) and 25 s (512 k-points) on 16 vCPUs (AMD EPYC).", "r²SCAN single point (11 atoms, 240 k-points): 24 s on 16 vCPUs (AMD EPYC).", "Together these used 17 vCPU-minutes."]}}